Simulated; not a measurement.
{"formula": "LaIr3", "space_group": "R-3m", "property": "relaxed structure and ground state", "method": {"name": "HSEsol", "program": "dft", "in_general": "The crystal is relaxed with density functional theory in a plane-wave PAW code, using HSEsol, a hybrid of PBEsol with a quarter of exact exchange at short range, with spin. DFT starts from a learned potential's guess (PET-MAD or PET-OMat) where that lies near the starting structure, and from the starting structure too where the guess goes far. A few collinear magnetic orders are tried wherever a moment survives, and the relaxation keeps the starting symmetry unless such an order lowers it. All this is at 0 K, for perfectly ordered crystals, without zero-point energy, spin–orbit coupling, a Hubbard U or long-range dispersion forces. Here r²SCAN relaxes each crystal first and searches its magnetic orders. HSEsol then relaxes it again on a coarser k-mesh, and its energy is corrected to the usual mesh by the change that r²SCAN shows between the two. In HSE06, where we tested it, that leaves an error of about 2 meV per atom in an insulator, and up to 20 in a metal. Where both functionals give a crystal no moments and a gap of over 0.15 eV, and r²SCAN shows that the coarser mesh displaces its structure, that is corrected in the same way.", "caveats": ["HSEsol keeps HSE06's screening length, which HSE06's authors chose partly by its agreement with 13 solids' measured band gaps."]}, "notes": ["HSEsol began from r²SCAN's result, and ran on a coarser k-mesh. Its energy is corrected to the usual mesh by the change that r²SCAN shows between the two, which in a metal leaves it uncertain by 5 to 20 meV per atom."], "values": {"volume_Å3_per_atom": 17.92, "density_g_per_cm3": 16.58, "formation_energy_eV_per_atom": -0.561, "band_gap_eV": 0.0, "magnetic_order": "none"}, "structure": {"cell": {"a": 5.323, "c": 26.288}, "sites": [["La", "3a", 0, 0, 0], ["La", "6c", 0, 0, 0.1393], ["Ir", "3b", 0, 0, 0.5], ["Ir", "6c", 0, 0, 0.3316], ["Ir", "18h", 0.1642, 0.8358, 0.4134]], "relaxed_in": "HSEsol", "starting_structure": "a calculated one from the Materials Project", "before_relaxation": {"space_group": "R-3m", "cell": {"a": 5.393, "c": 26.583}, "sites": [["La", "3a", 0, 0, 0], ["La", "6c", 0, 0, 0.1396], ["Ir", "3b", 0, 0, 0.5], ["Ir", "6c", 0, 0, 0.3313], ["Ir", "18h", 0.1641, 0.8359, 0.4134]]}}, "notes_on_the_results": {"notes": ["Relaxed LaIr₃: space group R-3m, 12 atoms in the primitive cell, 17.92 Å³ per atom, 16.58 g/cm³", "Neighbours: La1 has 18 Ir (6 at 3.07 and 12 at 3.39 Å) and 2 La at 3.66 Å. La2 has 12 Ir (6 at 3.08, 3 at 3.16 and 3 at 3.38 Å) and 4 La (3 at 3.39 and 1 at 3.66 Å). Ir1 has 6 Ir at 2.73 Å and 6 La at 3.16 Å [icosahedron]. Ir2 has 9 Ir (3 at 2.58, 3 at 2.63 and 3 at 3.07 Å) and 3 La at 3.07 Å. Ir3 has 7 Ir at 2.58 to 2.73 Å and 5 La (2 at 3.08, 1 at 3.38 and 2 at 3.39 Å) [icosahedron].", "Formation energy: −0.561 eV per atom, from double hcp La (space group P6_3/mmc) and fcc Ir (space group Fm-3m).", "Magnetism: no moments. No lower state with moments came from a search in r²SCAN, or from a start with high spins in HSEsol.", "r²SCAN had relaxed the crystal to 18.54 Å³ per atom.", "Band gap (HSEsol): none, so it is a metal."]}, "run_times": {"this_calculation": ["r²SCAN single point, 14 runs (12 atoms): from 5 s (64 k-points) to 1.9 min (196 k-points, spin-polarised, light settings) on 4 vCPUs, summing to 7.9 min.", "r²SCAN relaxation (12 atoms, 196 k-points, 5 steps): 16 s on 4 vCPUs (Intel Xeon 6975P-C).", "HSEsol single point, 3 runs (12 atoms, 64 k-points): from 52 s to 1.9 min (spin-polarised) on 16 vCPUs (AMD EPYC), summing to 4.7 min.", "HSEsol relaxation (12 atoms, 64 k-points, 5 steps): 4.1 min on 16 vCPUs (AMD EPYC).", "Together these used 2.9 vCPU-hours."]}}